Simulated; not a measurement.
{"subject": "Segregation of Zn to the coincidence interface of Ir(111) with Ti-terminated TiN(111)", "series": ["Guests at the coincidence interface of Ir(111) with Ti-terminated TiN(111), in which the guest changes", "Zn at the interfaces of Ir (fcc), in which the other material or the faces that meet changes"], "method": "Plane-wave PAW r²SCAN, at a cutoff of 570 eV, with no spin–orbit coupling, zero-point energy or entropy. The periodic cell has 187 sites and one guest for every 1.02 nm² of the interface, 10.9 Å from its images. Its size is fixed, and its second interface, whose atoms are held, is 13.4 Å away across the Ir. The learned potential PET-MAD proposed forms at the interface from 27 starts. r²SCAN relaxed 7 of those forms, mostly the likeliest to be lowest. The perfect crystal, in a cell of 108 sites, was searched likewise. The starts had the guest both on sites and in holes, and an atom that it replaces goes to the perfect crystal. A guest beside a vacancy wasn't tried, and a large one may lie lower there. Nor was it tried on the sites of the TiN or inside that, where it may lie lower. Relaxations ran to 0.015 eV/Å, looser than the program's default, on 4 k-points with a Gaussian smearing of 0.25 eV. Each energy is a single point on 25 k-points, at a smearing of 0.15 eV, with a search for lower electronic states, extrapolated to no smearing. In those the program solves a few k-points and interpolates to the rest, which isn't its default, and the search's trials take a coarser mesh. The other cells' meshes are about as dense. The other methods are such single points on r²SCAN's lowest structures, scaled to their own volume of Ir: PBEsol (480 eV, lengths × 0.9959) and RPBE (480 eV, lengths × 1.011). Neighbours are an element's atoms up to 1.25 times as far as its nearest. A segregation energy is a form's energy less that of the guest's lowest form in the perfect crystal, so a negative one means that the interface binds it. Whether the guest would dissolve or precipitate isn't tested.", "known_errors": "In our tests on 6 cases at interfaces, twice the area moved the lowest segregation energy by 0.04 eV on average (8% of the mean size, and at most 0.11 eV), and the change in the work of separation by 0.07 eV on average (8% of the mean size, and at most 0.18 eV). Harder searches on other potentials found a form over 0.05 eV lower, in the bulk or at the interface, in none of 20 random cases, and on the faces in 4 of 20. None of those tests had a compound wire or SiO2. ", "lab_check": "Too few measurements could be compared to pass or fail our segregation energies at interfaces. Against the only one, a loosely measured enthalpy at Al's interface with Al₂O₃, r²SCAN bound the guest too weakly, by 57% of the measured size.", "clean_interface": {"method": "r²SCAN", "surface_cells_of_wire_and_partner": [16, 13], "angle_between_their_shortest_lattice_vectors_deg": 13.9, "wire_strain_percent": 0, "partner_principal_strains_percent": [0.8, 0.8], "wire_thickness_A": 13.4, "partner_thickness_A": 9.4, "wire_atoms_in_a_full_layer": 16, "wire_atoms_added_at_the_interface": 0, "wires_outer_layers": [{"atoms": 16, "spacing_from_the_partners_first_layer_A": 2.2}], "pairs_across_the_interface": {"Ir-N": {"shortest_A": 3.36}, "Ir-Ti": {"shortest_A": 2.41, "within_3.61_A": {"pairs_per_nm2": 46.9, "mean_A": 2.88}}}, "work_of_separation_J_m2": 5.85, "work_of_parting_one_layer_within_the_wire_J_m2": 3.65, "found_by": "learned potentials' searches over translations and the number of the wire's atoms, with the lowest forms relaxed in r²SCAN. The orientation and termination were chosen, and the interface was kept sharp."}, "in_the_perfect_crystal": [{"form": "in place of Ir", "r²SCAN": {"site_without_the_guest": {"neighbours": "12 Ir at a mean 2.72 Å", "Voronoi_volume_A3": 14.2}, "guest_to_neighbours_A": {"Ir": [2.72, 2.72, 2.72, 2.72, 2.72, 2.72, 2.72, 2.72, 2.72, 2.72, 2.72, 2.72]}, "guest_Voronoi_volume_A3": 14.3, "largest_move_of_the_host_A": 0.02, "guest_Bader_charge_e": 0.7, "guest_Hirshfeld_moment_muB": 0.0}, "PBEsol": {"guest_Hirshfeld_moment_muB": 0.0}, "RPBE": {"guest_Hirshfeld_moment_muB": 0.0}}], "at_the_interface": [{"form": "in place of Ir, 3.4 Å from the plane", "such_places_per_nm2": 2.93, "r²SCAN": {"site_without_the_guest": {"neighbours": "12 Ir at a mean 2.73 Å", "Voronoi_volume_A3": 14.3}, "guest_to_neighbours_A": {"Ir": [2.7, 2.71, 2.71, 2.72, 2.72, 2.73, 2.75, 2.75, 2.76, 2.77, 2.79, 2.8]}, "guest_Voronoi_volume_A3": 14.6, "largest_move_of_the_host_A": 0.05, "guest_Bader_charge_e": 0.67, "guest_Hirshfeld_moment_muB": 0.0, "segregation_energy_eV": -0.2}, "PBEsol": {"guest_Hirshfeld_moment_muB": 0.0}, "RPBE": {"guest_Hirshfeld_moment_muB": 0.0}}, {"form": "in place of Ir, 3.4 Å from the plane", "such_places_per_nm2": 2.93, "r²SCAN": {"site_without_the_guest": {"neighbours": "12 Ir at a mean 2.72 Å", "Voronoi_volume_A3": 14.3}, "guest_to_neighbours_A": {"Ir": [2.63, 2.66, 2.68, 2.71, 2.72, 2.74, 2.76, 2.76, 2.76, 2.78, 2.79, 2.84]}, "guest_Voronoi_volume_A3": 14.4, "largest_move_of_the_host_A": 0.08, "guest_Bader_charge_e": 0.67, "guest_Hirshfeld_moment_muB": 0.0, "segregation_energy_eV": -0.16}}, {"form": "in place of Ir, 3.4 Å from the plane", "such_places_per_nm2": 2.93, "r²SCAN": {"site_without_the_guest": {"neighbours": "12 Ir at a mean 2.73 Å", "Voronoi_volume_A3": 14.4}, "guest_to_neighbours_A": {"Ir": [2.69, 2.72, 2.72, 2.72, 2.73, 2.75, 2.75, 2.76, 2.77, 2.79, 2.79, 2.8]}, "guest_Voronoi_volume_A3": 14.7, "largest_move_of_the_host_A": 0.06, "guest_Bader_charge_e": 0.67, "guest_Hirshfeld_moment_muB": 0.0, "segregation_energy_eV": -0.15}}, {"form": "in place of Ir, 3.4 Å from the plane", "such_places_per_nm2": 2.93, "r²SCAN": {"site_without_the_guest": {"neighbours": "12 Ir at a mean 2.74 Å", "Voronoi_volume_A3": 14.5}, "guest_to_neighbours_A": {"Ir": [2.71, 2.72, 2.72, 2.73, 2.75, 2.76, 2.77, 2.77, 2.77, 2.78, 2.79, 2.81]}, "guest_Voronoi_volume_A3": 14.8, "largest_move_of_the_host_A": 0.08, "guest_Bader_charge_e": 0.66, "guest_Hirshfeld_moment_muB": 0.0, "segregation_energy_eV": -0.13}}, {"form": "in place of Ir, 3.4 Å from the plane (the tightest site)", "such_places_per_nm2": 0.98, "r²SCAN": {"site_without_the_guest": {"neighbours": "12 Ir at a mean 2.71 Å", "Voronoi_volume_A3": 14.0}, "guest_to_neighbours_A": {"Ir": [2.64, 2.65, 2.65, 2.68, 2.69, 2.69, 2.74, 2.75, 2.75, 2.77, 2.77, 2.77]}, "guest_Voronoi_volume_A3": 14.1, "largest_move_of_the_host_A": 0.06, "guest_Bader_charge_e": 0.67, "guest_Hirshfeld_moment_muB": 0.0, "segregation_energy_eV": -0.11}}, {"form": "in place of Ir, 3.4 Å from the plane", "such_places_per_nm2": 2.93, "r²SCAN": {"site_without_the_guest": {"neighbours": "12 Ir at a mean 2.72 Å", "Voronoi_volume_A3": 14.3}, "guest_to_neighbours_A": {"Ir": [2.69, 2.71, 2.72, 2.72, 2.72, 2.72, 2.73, 2.75, 2.75, 2.76, 2.76, 2.78]}, "guest_Voronoi_volume_A3": 14.4, "largest_move_of_the_host_A": 0.04, "guest_Bader_charge_e": 0.67, "guest_Hirshfeld_moment_muB": 0.0, "segregation_energy_eV": -0.11}}, {"form": "in place of Ir, 1.1 Å from the plane (the roomiest site)", "such_places_per_nm2": 2.93, "r²SCAN": {"site_without_the_guest": {"neighbours": "2 Ti at a mean 2.67 Å, 9 Ir at a mean 2.74 Å and 3 N at a mean 3.92 Å", "Voronoi_volume_A3": 14.8}, "guest_to_neighbours_A": {"Ir": [2.64, 2.66, 2.66, 2.7, 2.7, 2.73, 2.77, 2.79, 2.81], "Ti": [2.69, 2.95, 3.36], "N": [3.54, 4.21, 4.35]}, "guest_Voronoi_volume_A3": 15.0, "largest_move_of_the_host_A": 0.04, "guest_Bader_charge_e": 0.35, "guest_Hirshfeld_moment_muB": 0.0, "segregation_energy_eV": 0.32}}], "lowest_form": {"segregation_energy_eV": {"r²SCAN": -0.2, "PBEsol": -0.18, "RPBE": -0.19}, "agreement": "The methods agree on the sign. In r²SCAN, PBEsol and RPBE the interface binds the guest. They span 0.02 eV, or 10% of the largest."}, "cohesion": {"method": "The cell is parted between its two materials by 13 Å of vacuum, with a dipole correction, and relaxed. The change in the work of separation is the guest's energy on the faces less that in its lowest form at the interface (Rice and Wang's measure), so a positive one strengthens it and a negative one embrittles it. This is ideal brittle parting, with no plasticity, and it matters only as far as the guest gathers there. r²SCAN relaxed 5 of the potential's forms on the faces. The two materials stay joined at the cell's second interface.", "lab_check": "This sort missed its lab check, of the sign of a guest's effect on adhesion. With the guest in the lowest form that counted on either face, r²SCAN (in some cases r²SCAN+rVV10) had the right sign in 12 of 13 cases where it lowers a measured adhesion, and in 6 of 11 where it raises one (3 of 11 before we found values on oxides' faces unsound, and stopped counting them). With the guest kept on the wire's face those were 9 of 13 and 9 of 11. Most of the measurements are loose, and a bare face can be far more reactive than a real one.", "doubts": ["Some of these results are doubtful; see the notes after them."], "with_the_guest_on_the_face_of_the_wire": {"form": "in place of Ir, 0.2 Å beyond the outermost plane of the face of Ir", "r²SCAN": {"site_without_the_guest": {"neighbours": "9 Ir at a mean 2.71 Å"}, "guest_to_neighbours_A": {"Ir": [2.76, 2.76, 2.76, 2.76, 2.77, 2.77, 2.86, 2.86, 2.86]}, "largest_move_of_the_host_A": 0.04, "guest_Bader_charge_e": 0.57, "guest_Hirshfeld_moment_muB": 0.0, "change_in_work_function_eV": -0.06, "segregation_energy_eV": -0.84}, "PBEsol": {"guest_Hirshfeld_moment_muB": 0.0}, "RPBE": {"guest_Hirshfeld_moment_muB": 0.0}, "change_in_work_of_separation_eV_per_guest": {"r²SCAN": -0.63, "PBEsol": -0.71, "RPBE": -0.65}}, "with_the_guest_on_the_face_of_the_other_material": {"form": "added, 1.9 Å beyond the outermost plane of the face of TiN", "r²SCAN": {"guest_to_neighbours_A": {"Ti": [2.64, 2.64, 2.65], "N": [3.53, 3.53, 3.53]}, "largest_move_of_the_host_A": 0.03, "guest_Bader_charge_e": -0.58, "guest_Hirshfeld_moment_muB": 0.08, "change_in_work_function_eV": -0.28}, "PBEsol": {"guest_Hirshfeld_moment_muB": 0.01}, "RPBE": {"guest_Hirshfeld_moment_muB": 0.02}}, "notes_on_the_results": {"doubts": ["In r²SCAN, PBEsol and RPBE, on the faces, the cell without the guest is magnetic, and the guest can change its moments.", "The clean Ir parts more easily within itself, so this isn't where the joint would break, and its own atoms may also gain by staying on the other face."]}}, "structure": {"about": "The lowest form at the interface, relaxed in r²SCAN, in Å, from the guest outwards. The interface is normal to z.", "cell": [[10.875, 0.0, 0.0], [-5.437, 9.418, 0.0], [5.437, -3.139, 22.777]], "atoms": "Zn 0.00 0.00 0.00; Ir 2.70 0.00 -0.04; Ir 1.31 2.37 -0.05; Ir -1.31 -0.79 2.24; Ir -1.36 -2.35 -0.08; Ir -1.40 2.34 -0.05; Ir 1.33 0.78 -2.25; Ir -2.75 -0.01 -0.04; Ir 1.38 -2.38 -0.08; Ir -0.02 -1.57 -2.27; Ir -1.39 0.77 -2.27; Ir -0.03 1.56 2.31; Ir 1.40 -0.83 2.28; Ir 0.03 -3.16 2.09; Ir 2.66 1.62 2.22; Ir -0.04 3.12 -2.25; Ir 2.70 -1.57 -2.26; Ir -2.78 1.52 2.22; Ir -2.74 -1.57 -2.26; Ti 0.34 -0.10 4.42; Ir 4.00 2.36 -0.07; Ir -2.70 -3.06 2.22; Ir -0.04 4.68 -0.03; Ir 4.04 0.78 -2.26; Ir -1.44 3.87 2.24; Ir 2.67 3.13 -2.27; Ir 4.06 -2.38 -0.03; Ir 4.05 -0.83 2.28; Ir -4.13 2.31 -0.07; Ir -2.75 3.11 -2.27; Ir 1.33 -3.93 -2.28; Ir -1.39 -3.92 -2.28; Ir 1.33 -0.79 -4.48; Ir -0.03 1.56 -4.48; Ir -1.38 -0.78 -4.48; Ir 1.31 3.98 2.25; Ir -4.11 0.76 -2.27; Ir 2.72 -3.23 2.21; Ir -4.13 -0.77 2.29; Ti -1.65 2.06 4.42; Ti -2.58 -0.86 4.40; Ti 1.23 2.70 4.42; Ti -0.56 -3.00 4.42; Ir 5.39 -0.01 -0.03; Ir -2.75 4.66 -0.07; Ir 2.68 1.56 -4.48; Ir -0.02 -3.15 -4.47; Ir -2.76 1.56 -4.49; Ti 2.46 -2.24 4.42; Ti 3.34 0.54 4.41; N -0.88 -1.34 5.59; N -0.02 1.56 5.63; N 2.05 -0.59 5.60; Ir 5.41 -1.58 -2.26; Ir -4.17 3.88 2.10; Ir 4.05 -3.94 -2.26; Ir 4.04 -0.80 -4.48; Ir -1.38 3.90 -4.48; Ir 1.33 3.91 -4.48; Ir 2.71 -3.16 -4.48; Ir -2.75 -3.13 -4.48; Ir -4.11 -0.79 -4.49; Ir -5.56 1.57 2.21; N -2.91 0.82 5.59; Ti -4.56 1.30 4.42; N 1.20 -3.48 5.53; Ir 5.44 -3.13 2.26; N 2.91 2.25 5.59; Ir -5.48 3.12 -2.27; Ir 0.00 -0.01 -6.71; Ti -1.27 0.34 6.78; Ti 4.19 3.35 4.42; Ti 1.76 -5.13 4.42; N -2.09 3.74 5.60; Ti 0.80 -1.82 6.77; Ti 1.65 1.08 6.78; Ir 6.78 -2.34 -0.03; Ti 5.42 -1.59 4.43; Ir -1.37 -2.33 -6.67; N -1.71 -4.30 5.54; Ir -4.11 3.90 -4.47; Ir -5.47 4.71 -0.11; Ir 1.37 -2.39 -6.68; Ir 2.70 -0.03 -6.71; Ir 1.32 2.36 -6.71; Ir -1.40 2.32 -6.71; Ir -5.49 1.55 -4.48; Ir -2.76 -0.01 -6.71; N 4.14 -2.77 5.57; N 5.03 0.11 5.57; Ti -0.45 3.24 6.79; Ti -2.13 -2.56 6.78; Ir 5.42 -3.15 -4.49; Ti 4.62 -4.45 4.41; Ti 3.75 -1.09 6.79; Ti -3.36 2.52 6.77; N -4.98 3.02 5.53; N 0.40 -0.13 8.04; Ir 6.75 -3.92 -2.27; Ir -4.14 2.31 -6.67; Ir 4.07 -2.38 -6.70; Ir -0.02 4.71 -6.71; Ir -6.84 3.99 2.09; Ir -4.11 -2.34 -6.70; Ti -0.02 -4.73 6.73; Ti 2.90 -3.98 6.78; Ti 4.59 1.79 6.78; N -2.53 -0.88 8.02; N -1.69 2.03 8.04; N -0.44 -3.04 8.00; Ir -2.72 4.66 -6.67; N 1.23 2.76 8.04; Ir -5.49 -0.02 -6.70; N 2.48 -2.30 8.01; N 3.33 0.60 8.02; Ir -6.84 3.92 -4.47; Ir 0.07 -1.59 -8.96; Ir -1.35 0.75 -9.02; Ir 1.33 0.81 -9.02; N 7.08 -2.10 5.57; N -4.61 1.31 8.01; Ir 8.10 -4.68 -0.07; Ti -0.85 -1.35 9.26; Ti -0.02 1.55 9.30; Ti 7.47 -3.82 4.42; Ir -2.69 -1.54 -8.98; Ti 2.08 -0.61 9.26; Ir 2.72 -1.65 -8.97; Ti 5.82 -3.28 6.79; Ti 6.68 -0.39 6.79; Ir -0.05 3.11 -9.02; N 4.16 3.49 8.00; N 1.65 -5.20 8.00; Ti -2.95 0.81 9.25; N 6.23 -5.00 5.60; Ir -5.46 4.71 -6.63; N 5.42 -1.59 8.02; Ir -6.87 2.34 -6.67; Ir -2.79 3.05 -8.96; Ir -4.18 0.79 -8.97; Ti 1.22 -3.51 9.25; Ti 2.91 2.29 9.27; N 4.56 -4.48 8.02; Ti 4.15 -2.78 9.24; Ti 5.01 0.11 9.24; Ir -1.37 5.42 -8.98; N -1.24 0.31 10.50; N 0.83 -1.84 10.44; Ir -5.46 -1.58 -9.01; N 1.66 1.13 10.50; Ir -5.53 3.15 -8.84; Ti -5.04 3.00 9.25; N -2.10 -2.58 10.43; N -0.50 3.23 10.50; Ir -4.09 5.40 -8.84; N 3.75 -1.07 10.46; N -3.39 2.51 10.44; Ti -0.93 -1.33 -11.16; Ti -0.02 1.56 -11.18; Ir -6.88 0.79 -8.98; Ti 2.05 -0.57 -11.15; Ti 3.31 -5.69 9.27; N -0.03 -4.72 10.41; N 2.86 -4.00 10.43; N 4.60 1.83 10.43; Ti -2.90 0.82 -11.15; Ir -8.19 4.74 -6.68; N 7.50 -3.77 8.01; Ti 7.92 -5.46 6.77; Ti 7.08 -2.08 9.24; Ti -2.08 3.79 -11.16; Ti -3.84 -2.09 -11.16; Ti 0.78 4.41 -11.15; Ti 6.23 -4.96 9.26; Ti 4.16 -2.73 -11.16; N 5.80 -3.28 10.46; N 6.69 -0.40 10.46; Ir -6.76 5.53 -8.84; Ti -4.91 2.96 -11.16; Ir -8.22 3.21 -8.96; Ti -5.83 0.08 -11.16; Ti -4.23 6.04 -11.16; Ti 9.17 -4.25 9.25; Ti -7.94 2.22 -11.16; N 7.92 -5.42 10.44; Ir -9.49 5.54 -8.97; Ti -7.24 5.09 -11.16"}, "run_times": ["relaxations with the learned potential PET-MAD, which propose the guest's sites, 3 runs (108 to 187 atoms): 73 to 148 s each on 16 vCPUs (Intel Xeon).", "r²SCAN relaxation, 3 runs (108 to 109 atoms): 135 to 314 s each on 8 vCPUs (AMD EPYC).", "r²SCAN single point, with a search for lower electronic states, in the DFT code, 7 runs (108 to 187 atoms): 302 to 2,941 s each on 16 vCPUs (AMD EPYC, AMD EPYC 9755, Intel Xeon).", "r²SCAN single point, with a search for lower electronic states, in the DFT code, 2 runs (108 to 187 atoms): 38 to 132 s each on one H200.", "PBEsol stresses of the perfect crystal, for its lattice, in the DFT code (1 atoms): 5 s on 16 vCPUs (AMD EPYC).", "PBEsol single point, with a search for lower electronic states, in the DFT code, 2 runs (108 to 187 atoms): 125 to 761 s each on 16 vCPUs (AMD EPYC, Intel Xeon).", "PBEsol single point, with a search for lower electronic states, in the DFT code, 3 runs (108 to 187 atoms): 21 to 77 s each on one H200.", "RPBE stresses of the perfect crystal, for its lattice, in the DFT code (1 atoms): 5 s on 16 vCPUs (AMD EPYC).", "RPBE single point, with a search for lower electronic states, in the DFT code, 2 runs (108 to 187 atoms): 115 to 794 s each on 16 vCPUs (AMD EPYC).", "RPBE single point, with a search for lower electronic states, in the DFT code, 3 runs (108 to 187 atoms): 22 to 76 s each on one H200.", "r²SCAN relaxation, 2 runs (187 atoms): 16 to 57 s each on one H200.", "r²SCAN relaxation, 8 runs (187 atoms): 291 to 960 s each on 16 vCPUs (AMD EPYC 9755, Intel Xeon).", "r²SCAN single point, with a search for lower electronic states, in the DFT code, in which at least one calculation stopped for want of memory: 162 s on 16 vCPUs (Intel Xeon).", "r²SCAN single point, with a search for lower electronic states, in the DFT code (187 atoms): 1,284 s on 32 vCPUs (AMD EPYC).", "r²SCAN relaxation, 5 runs (187 to 188 atoms): 808 to 2,730 s each on 32 vCPUs (AMD EPYC, Intel Xeon).", "r²SCAN relaxation (187 atoms): 57 s on one H100.", "r²SCAN single point, with a search for lower electronic states, in the DFT code, 4 runs (187 to 188 atoms): 133 to 178 s each on one H100.", "PBEsol single point, with a search for lower electronic states, in the DFT code, 3 runs (187 to 188 atoms): 51 to 115 s each on one H100.", "RPBE single point, with a search for lower electronic states, in the DFT code, 3 runs (187 to 188 atoms): 53 to 140 s each on one H100."]}